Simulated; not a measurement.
{"formula": "BaInCl3", "space_group": "P2_1/m", "property": "orbital make-up of the electronic states", "method": {"name": "r²SCAN+rVV10, with Löwdin's projections of the states", "program": "our DFT code", "known_error": "In our tests on 61 crystals, our DFT code and VASP agreed within 0.05 eV on a centre and 1 point on a share nine times in ten, but another choice of orbitals often changes a share by 10 to 60% of itself, and typically moves a centre by 0.1 eV, or by 0.3 for an early metal's d and 0.7 for a metal's p."}, "notes": ["Our DFT code projects the states on free atoms' orbitals, made orthogonal by Löwdin's method, and our own script averages over energy, so counts and shares are approximate.", "A shell's centre is the mean energy of the middle 80% of its filled states, over all its element's atoms, and its marks are the means around their 10% and 90% points. Its count includes its share of the bonds, so a formally empty shell has one too.", "Energies are from the valence-band top, and states are counted down to −17 eV. A shell may have gaps between its marks, so its centre is a mean and needn't be a level. Weight in a distant band can pull a mark far out, and the centre too.", "The shares of the highest filled and the lowest empty state are means over any states that are degenerate with them. Those within 0.3 eV can differ, since a flatter band nearby can outweigh that state.", "The rest of the states lies in shells that aren't named, such as most elements' outer s, or in no orbital, as between the atoms. Most metals' empty p shells aren't projected on, so their neighbours' counts and shares take in part of that weight.", "The empty d shell of Ba is projected on for the shares, and not for the counts.", "The d shell of Ba is wide enough to take in part of the neighbours' states, so its weight in the filled states can be too high.", "These states are calculated without spin–orbit coupling, which would split Ba 5p and In 5p.", "The remaining notes are on the crystal's structure and ground state.", "The gap of a halide in r²SCAN+rVV10 is typically 25 to 35% too narrow, by our tests."], "structure": {"cell": {"a": 8.56, "b": 4.348, "c": 9.195, "beta": 112.76}, "sites": [["Ba", "2e", 0.0136, 0.25, 0.2499], ["In", "2e", 0.5333, 0.25, 0.2822], ["Cl", "2e", 0.1729, 0.25, 0.9975], ["Cl", "2e", 0.1684, 0.25, 0.6188], ["Cl", "2e", 0.6861, 0.25, 0.6354]], "relaxed_in": "r²SCAN+rVV10", "starting_structure": "a calculated one from the Alexandria database"}, "values": {"filled_shells": {"Ba 5p": {"electrons_per_atom": 6.0, "centre_eV": -11.62, "lower_mark_eV": -12.1, "upper_mark_eV": -11.4}, "In 5s": {"electrons_per_atom": 1.9, "centre_eV": -1.9, "lower_mark_eV": -4.2, "upper_mark_eV": -0.1}, "In 5p": {"electrons_per_atom": 0.8, "centre_eV": null, "lower_mark_eV": null, "upper_mark_eV": -1.4}, "Cl 3p": {"electrons_per_atom": 5.7, "centre_eV": -2.33, "lower_mark_eV": -3.5, "upper_mark_eV": -1.4}}, "shares_within_0.3_eV_of_the_valence_band_top_percent": {"In 5s": 50, "Cl 3p": 43, "In 5p": 3, "Ba 5d": 2, "the rest": 2}, "shares_within_0.3_eV_of_the_conduction_band_bottom_percent": {"In 5p": 61, "Ba 5d": 20, "Cl 3p": 8, "In 5s": 2, "the rest": 9}, "shares_of_the_highest_filled_state_percent": {"Cl 3p": 49, "In 5s": 45, "In 5p": 2, "Ba 5d": 2, "the rest": 2}, "shares_of_the_lowest_empty_state_percent": {"In 5p": 50, "Ba 5d": 29, "Cl 3p": 10, "In 5s": 1, "the rest": 10}}, "ground_state": {"method": "r²SCAN+rVV10", "program": "our DFT code", "energy_above_hull_meV_per_atom": 60, "magnetic_order": "none"}, "notes_on_the_results": {"notes": ["Part of In 5p lies far down, among the s bands, which pull its lower mark down to −14.8 eV, and can pull its centre too, which comes out at −4.85 eV, so neither is given as a value.", "The highest energy at which Ba 5p holds most of the states is −11.20 eV, and the next band begins 6.80 eV above that."]}, "run_times": {"this_property": ["Our DFT code, r²SCAN+rVV10 single point with density of states, 2 runs (10 atoms, 72 k-points, 637-point k-mesh for the density of states): 15 to 37 s each on 16 vCPUs.", "Of these, the runs added for the analysis of the shells (methods run: r²SCAN+rVV10) used 9.9 vCPU-minutes.", "Of these, the runs added for the analysis of the band edges (methods run: r²SCAN+rVV10) used 4.0 vCPU-minutes.", "A calculation may also rest on runs that weren't added for it."]}}